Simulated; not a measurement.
{"formula": "Na5AuO4", "space_group": "C2/m", "property": "spin–orbit splittings at the band edges", "method": {"name": "r²SCAN with spin–orbit coupling", "program": "dft", "known_error": "In our tests on 11 semiconductors with no atom heavier than tellurium, r²SCAN's split-off energies were typically 5% under the measured ones (in Carrier and Wei, arXiv:cond-mat/0403409), while its gaps are usually too narrow, and its spin splittings have had only one test against measurement (Sakano et al., arXiv:1205.3005)."}, "notes": ["The bands, and so the gap, were made self-consistent with spin–orbit coupling, with no atom moved.", "The crystal has an inversion, which with time reversal keeps every level twofold, so no band's spins are split.", "Coordinates of k are in the reciprocal axes of the conventional cell.", "The remaining notes are on the crystal's structure and ground state.", "In our tests on compounds of Rh, Ir, Pd, Pt or Au with oxygen or a halogen, the gap in r²SCAN was typically 30 to 50% narrower than HSE06's, which may itself be too wide."], "values": {"r²SCAN_gap_without_the_coupling_eV": 2.18, "r²SCAN_gap_with_the_coupling_eV": 2.19, "valence_top_at": "zone-boundary point k = (0, 1, 0.5)", "conduction_bottom_at": "zone-boundary point k = (0, 1, 0.5)", "valence_spin_splitting_meV": 0, "valence_spin_splitting_coefficient_α_eV_Å": 0, "conduction_spin_splitting_meV": 0, "conduction_spin_splitting_coefficient_α_eV_Å": 0}, "structure": {"cell": {"a": 5.478, "b": 10.196, "c": 5.494, "beta": 108.58}, "sites": [["Na", "2a", 0, 0, 0], ["Na", "4g", 0, 0.2961, 0], ["Na", "4h", 0, 0.1888, 0.5], ["Au", "2d", 0, 0.5, 0.5], ["O", "8j", 0.2225, 0.3601, 0.7329]], "relaxed_in": "r²SCAN", "starting_structure": "a calculated one, made by putting other elements into a structure from the Materials Project or the Crystallography Open Database and relaxing it with the learned potential PET-OMat"}, "ground_state": {"method": "r²SCAN", "program": "dft", "energy_above_hull_meV_per_atom": 0, "magnetic_order": "none"}, "notes_on_the_results": {"notes": ["Without the coupling, neither edge is a threefold level that lies clear of the other bands, so no split-off energy is given."]}, "run_times": {"this_property": ["r²SCAN+SOC single point with band energies (10 atoms, 80 k-points, with a search for the band edges over many further k-points): 10 s on 16 vCPUs (Intel Xeon)."]}}